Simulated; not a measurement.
{"material": "amorphous Si₇₂Ca₁₇Y₁₁ oxynitride with 33% N", "nominal_atomic_percent": {"Ca": 6.74, "N": 19.92, "O": 40.45, "Si": 28.53, "Y": 4.36}, "how_its_cells_were_made": "The learned potential PET-MAD-S 1.6 cooled 6 melts of about 100 atoms (starting temperature 3900 to 4400 K) at 86 to 96 K/ps, with its pressure corrected to DFT's, to 45% of their starting temperature, and then to 300 K in a few ps. VASP, in r²SCAN+rVV10 without spin, then relaxed each glass's atoms and volume at 0 K. Springs kept the hot anions from pairing. So fast a quench leaves more disorder than a real glass has, and the composition may really crystallise or unmix.", "cell": "Number 5 of 5. One cell's values scatter about the glass's.", "atoms_in_the_cell": {"Ca": 7, "N": 20, "O": 41, "Si": 29, "Y": 4}, "structure": {"method": "A learned potential's quench, last relaxed in r²SCAN+rVV10 by our DFT code.", "cubic_cell_side_angstrom": 11.099, "positions_angstrom": {"Ca": [[10.03, 4.4, 8.25], [6.86, 3.56, 9.98], [6.6, 11.03, 2.31], [9.35, 1.76, 2.1], [5.49, 2.83, 4.48], [9.91, 0.11, 7.69], [2.62, 0.49, 9.04]], "N": [[7.4, 7.41, 4.03], [2.61, 5.54, 3.45], [6.33, 6.41, 6.45], [2.28, 9.62, 10.98], [7.29, 1.42, 9.16], [8.88, 7.91, 10.03], [8.36, 5.65, 1.96], [0.56, 10.28, 5.95], [5.53, 8.96, 6.65], [9.03, 10.83, 5.36], [9.46, 3.82, 3.26], [0.36, 0.01, 9.61], [4.51, 9.45, 1.01], [7.56, 4.55, 4.69], [4.9, 3.38, 0.17], [0.1, 0.18, 3.24], [10.55, 9.52, 0.72], [2.87, 9.93, 7.08], [4.26, 7.35, 10.69], [7.07, 1.69, 0.79]], "O": [[2.2, 4.07, 0.25], [7.56, 1.58, 3.82], [0.75, 4.2, 4.68], [4.03, 7.43, 2.62], [3.1, 2.56, 9.32], [0.82, 6.82, 5.55], [2.13, 9.47, 2.76], [9.83, 8.75, 7.49], [7.76, 4.4, 7.95], [0.6, 1.96, 0.43], [5.03, 1.63, 2.53], [1.61, 3.09, 2.6], [0.45, 8.49, 9.42], [7.82, 10.28, 10.98], [9.94, 5.02, 5.94], [10.61, 2.43, 8.97], [1.24, 4.68, 7.18], [6.29, 7.16, 1.44], [3.49, 5.0, 9.43], [5.12, 0.4, 7.64], [3.89, 7.18, 5.26], [3.24, 3.29, 4.88], [10.77, 4.26, 1.02], [10.89, 6.34, 2.61], [2.09, 1.38, 6.96], [10.43, 9.03, 3.7], [2.61, 0.49, 1.85], [9.28, 2.47, 5.64], [6.48, 3.71, 2.35], [7.01, 1.42, 6.33], [5.92, 5.71, 9.05], [4.39, 9.71, 9.19], [5.38, 5.5, 4.02], [7.64, 10.41, 7.68], [3.99, 7.04, 7.91], [9.38, 1.21, 10.94], [2.59, 0.32, 4.58], [8.46, 8.39, 1.64], [10.66, 6.51, 8.24], [8.82, 10.77, 2.4], [5.19, 4.0, 7.08]], "Si": [[10.83, 1.46, 10.21], [4.0, 6.31, 3.84], [3.5, 3.66, 10.44], [0.5, 5.25, 5.89], [10.02, 7.82, 8.89], [2.17, 3.98, 3.88], [2.06, 11.09, 6.13], [2.94, 10.05, 1.41], [6.35, 5.03, 7.54], [1.07, 3.37, 1.1], [8.22, 1.22, 5.23], [4.9, 7.43, 6.55], [9.17, 3.95, 4.97], [7.79, 0.81, 10.64], [10.21, 10.02, 2.32], [1.79, 0.05, 3.22], [5.7, 2.53, 1.38], [0.58, 9.72, 10.51], [7.78, 4.37, 2.95], [6.76, 0.66, 7.79], [4.43, 6.29, 9.33], [4.51, 9.97, 7.51], [10.0, 5.12, 2.19], [8.86, 9.0, 0.15], [7.67, 7.19, 2.35], [4.83, 7.72, 1.23], [6.75, 6.06, 4.81], [3.85, 9.01, 10.5], [10.54, 10.44, 4.71]], "Y": [[1.04, 8.34, 7.17], [3.01, 3.4, 7.22], [1.26, 7.42, 3.47], [7.84, 8.85, 6.28]]}}, "density": {"method": "The volume that VASP's r²SCAN+rVV10 gave after the learned potential's quench.", "known_error": "It was 4% from the measured density (root mean square) in 45 oxide glasses and dense films.", "g_per_cm3": 2.9}, "thermal_conductivity": {"method": "Calculated by the harmonic theory of Allen and Feldman, in r²SCAN+rVV10 without spin, by our plane-wave PAW DFT code. That relaxed the cell's atoms again at its volume, to 0.003 eV/Å, and found its force constants by perturbation theory, at 500 eV and Γ. They were interpolated to 4×4×4 wavevectors, with the long-ranged forces of the Born charges. A mode's diffusivity sums its couplings to the others by the heat flux, and we gave that sum's delta function a Gaussian's standard deviation of 1.4 meV, which is four spacings of the lower half of the modes. The modes have Bose–Einstein statistics, and the structure is frozen at every temperature. Anharmonicity, the long free paths of sound waves, any electrons' heat and a film's interfaces are left out.", "known_error": "It usually reads low, and it failed its check on films. For about 55 bulk oxide glasses at room temperature, it gave a median 0.8 of the measured value, and 0.65 to 1.1 for eight in ten. About a quarter of those were measured as diffusivities, which we multiplied by our own heat capacities. For 19 oxide and nitride films the median was 0.8 too, but that range was 0.5 to 1.6, and it predicted the changes between one laboratory's films no better than assuming none. In–Zn and In–Ga–Zn oxides read 0.45 to 0.75, and no oxide of Hf or Zr could be checked. Other temperatures are nearly unchecked, and the cold values can be much lower still, as Si₃N₄'s was at 100 K.", "at_300_k_w_per_m_k": 0.848, "along_x_y_and_z_at_300_k_w_per_m_k": [0.81, 0.749, 0.986], "by_temperature_w_per_m_k": {"100 K": 0.405, "150 K": 0.574, "200 K": 0.695, "250 K": 0.782, "300 K": 0.848, "400 K": 0.938, "500 K": 0.994, "600 K": 1.03}}, "dielectric_response": {"method": "Perturbation theory in r²SCAN+rVV10 by our DFT code, on a shifted 2×2×2 mesh, with the ions' part from the harmonic modes at Γ. One soft mode can dominate that part in a cell.", "known_error": "These weren't themselves checked against measurements. In 356 oxide cells both constants were a median 2% above those of a method in VASP, whose static constant erred by about 25% against measured oxides. That one was 1.6 to 1.8 times too high for five of nine films with much La or Zr, and only 0.4 to 0.6 of the four highest measured constants, those of Nb₂O₅, SrTa₂O₆, LaLuO₃ and a bismuth borate.", "electronic_dielectric_constant": 3.0, "static_dielectric_constant": 7.9, "mean_born_charges_e": {"Ca": 2.36, "N": -2.18, "O": -1.88, "Si": 3.1, "Y": 3.6}}, "notes_on_the_results": {"remarks": ["One melt gave no relaxation. The relaxation stalled."]}, "run_times": ["r²SCAN+rVV10 relaxation, perturbation theory with a field and Allen–Feldman sums in our DFT code (101 atoms): 434 s on 16 vCPUs (AMD EPYC)."]}